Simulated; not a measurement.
{"formula": "Co2Pt", "space_group": "C2/m", "property": "band gap", "method": {"name": "HSE06, without phonons or spin–orbit coupling", "program": "dft", "known_error": "In our tests HSE06 closed several narrow gaps, of up to 0.3 eV, and an optical one of 0.75 eV. A zero can also be false where the real crystal has a lower symmetry."}, "notes": ["The remaining notes are on the crystal's structure and ground state.", "r²SCAN puts the magnetic metals Cr, Fe and Co too low in energy beside many of their compounds, so one that has been made can seem unstable, most of all where that element is among its competing phases.", "r²SCAN can give a metal moments that are too large, or that the real one lacks, and can choose the wrong order."], "structure": {"cell": {"a": 8.197, "b": 3.702, "c": 5.22, "beta": 107.31}, "sites": [["Co", "2a", 0, 0, 0], ["Co", "2c", 0, 0, 0.5], ["Co", "4i", 0.3314, 0, 0.1619], ["Pt", "4i", 0.3398, 0, 0.6778]], "relaxed_in": "r²SCAN", "starting_structure": "a calculated one from the Alexandria database"}, "values": {"band_gap_eV": 0.0}, "ground_state": {"method": "r²SCAN", "program": "dft", "energy_above_hull_meV_per_atom": 47, "band_gap_eV": 0.0, "band_gap_with_spin_orbit_eV": 0.0, "magnetic_order": "ferromagnetic"}, "notes_on_the_results": {"notes": ["Neither spin has a gap at the Fermi level in HSE06.", "HSE06's result is from a start with a U on the d or f orbitals (but none in the result), which ends 30 meV per atom below the usual start, with no atom moved.", "The remaining notes are on the crystal's structure and ground state.", "Another structure of this formula, one from Alexandria in space group Pnma, lies 6 meV per atom below the crystal."]}, "run_times": {"this_property": ["HSE06 single point with band energies, 2 runs (6 atoms, 240 k-points, bands at 13 k-points, spin-polarised): 41 to 68 s each on 16 vCPUs (AMD EPYC).", "HSE06 single point (6 atoms, 240 k-points, spin-polarised): 50 s on 16 vCPUs (AMD EPYC).", "Together these used 42 vCPU-minutes."]}}